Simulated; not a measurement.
{"formula": "Sr3CaNp2N6", "space_group": "C2/m", "property": "effective masses", "method": {"name": "r²SCAN without spin–orbit coupling or phonons, as the bare bands' conductivity masses, averaged over each edge's carriers at 300 K", "program": "The DFT code and BoltzTraP2 26.3.1"}, "notes": ["A carrier's mass is the harmonic mean over directions.", "The distance to the next band is the least at one k-point, among the states within 0.1 eV of the edge.", "The masses are averaged over magnetic domains.", "The moments are held in their order, which a real crystal may have lost at 300 K. Another order, even of nearly the same energy, can halve or double a heavy mass.", "The magnetic cell is 4 times as large as the crystal's primitive cell. That folds the bands, so the next band can be the same one, brought from another wavevector.", "In reality an actinide's 5f bands are much changed by spin–orbit coupling and by correlation, which are left out, so the figures for any edge that is made of them are only a rough guide.", "The remaining notes are on the crystal's structure and ground state.", "A partly filled 5f shell has several states in r²SCAN, and a calculation can end in one that is up to 0.1 eV per atom above the lowest, with another gap and another ranking of the magnetic orders.", "The ground state's moments on neptunium are the spins alone, without the orbital moments that spin–orbit coupling brings. The real moments on neptunium, and their order, may be quite different, or they may vanish.", "r²SCAN puts the filled 5f levels of neptunium too high and the empty ones too low, so the real gap may be much wider than r²SCAN's.", "With spin–orbit coupling a gap in r²SCAN is usually too narrow, so it needn't be nearer the real one than the gap without.", "r²SCAN can choose the wrong magnetic order, or give one to a crystal that really has none."], "caution": "Some of these results are doubtful; see the notes after them.", "structure": {"cell": {"a": 15.186, "b": 3.669, "c": 7.345, "beta": 105.41}, "sites": [["Sr", "2a", 0, 0, 0], ["Sr", "4i", 0.337, 0, 0.6606], ["Ca", "2c", 0, 0, 0.5], ["Np", "4i", 0.3321, 0, 0.1766], ["N", "4i", 0.1655, 0, 0.6167], ["N", "4i", 0.1887, 0, 0.0822], ["N", "4i", 0.4723, 0, 0.2378]], "relaxed_in": "r²SCAN", "starting_structure": "a calculated one from the Alexandria database"}, "values": {"electron_mass_mₑ": 0.79, "electron_masses_by_direction_mₑ": {"at 4° from the normal to the ab plane": 0.57, "along b": 0.69, "at 4° from a": 1.6}, "electron_density_of_states_mass_mₑ": 0.83, "effective_density_of_conduction_states_at_300_K_per_cm3": 1.9e+19, "distance_to_the_next_conduction_band_of_its_spin_eV": 0.21, "hole_mass_mₑ": 15, "hole_masses_by_direction_mₑ": {"at 4° from the normal to the ab plane": 7.6, "along b": 22, "at 4° from a": 41}, "hole_density_of_states_mass_mₑ": 8.6, "effective_density_of_valence_states_at_300_K_per_cm3": 6.3e+20, "distance_to_the_next_valence_band_of_its_spin_eV": 0.0}, "ground_state": {"method": "r²SCAN", "program": "dft", "energy_above_hull_meV_per_atom": 7, "magnetic_order": "antiferromagnetic"}, "notes_on_the_results": {"notes": ["The gap of these bands, 0.75 eV, is well under HSE06's, 1.93, so their edges may be other states than the real ones, or have other shapes.", "The remaining notes are on the crystal's structure and ground state.", "In its magnetic order, a distortion strains the crystal by up to 0.2% and shifts atoms by up to 0.03 Å, which is averaged out in the structure that is given.", "The ground state's band edges weren't searched for again with spin–orbit coupling, so its gap with that may be too wide."], "on_the_method": {"known_error": "We have no test on magnets or on bands as narrow as its holes', whose masses depend strongly on the functional, and whose real carriers often hop as small polarons."}}, "run_times": {"this_property": ["r²SCAN single point with band energies, with its SCF unconverged, 16 runs (48 atoms, 72 k-points, spin-polarised): from 10 min to 41 min (both of those: bands at 160 k-points) on 16 vCPUs, summing to 5.7 h.", "r²SCAN single point with band energies, 8 runs (48 atoms, 72 k-points, spin-polarised): from 37 min (bands at 160 k-points) to 60 min (bands at 38 k-points) on 32 vCPUs (Intel Xeon), summing to 6.2 h.", "BoltzTraP2, band interpolation and Boltzmann transport (48 atoms, 24 bands, 488 irreducible k-points): 6 s on 4 vCPUs (AMD EPYC).", "Together these used 289 vCPU-hours."]}}